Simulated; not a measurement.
{"formula": "Rb2AgLuF6", "space_group": "Fm-3m", "property": "band gap", "method": {"name": "HSE06, without phonons or spin–orbit coupling, but for the values that name the coupling", "program": "dft"}, "structure": {"cell": {"a": 9.03}, "sites": [["Rb", "8c", 0.25, 0.25, 0.25], ["Ag", "4a", 0, 0, 0], ["Lu", "4b", 0.5, 0.5, 0.5], ["F", "24e", 0.2658, 0, 0]], "relaxed_in": "r²SCAN", "starting_structure": "a guess, made by putting other elements into another crystal's structure, and relaxing or resizing it with learned potentials"}, "values": {"band_gap_eV": 4.73, "gap_type": "indirect", "valence_top_at": "L", "conduction_bottom_at": "Γ", "least_direct_gap_eV": 5.01, "least_direct_gap_at": "Γ", "band_gap_with_spin_orbit_eV": 4.66}, "ground_state": {"method": "r²SCAN", "program": "dft", "energy_above_hull_meV_per_atom": 33, "band_gap_eV": 3.29, "magnetic_order": "none"}, "notes_on_the_results": {"notes": ["The gap with spin–orbit coupling is HSE06's, less the 0.07 eV that the coupling takes from the gap in r²SCAN on this structure."], "on_the_method": {"known_error": "In our tests on ten ionic halides to which it gave 4 to 6 eV, HSE06 was 1.1 to 2.6 eV narrower than the measured band gap."}}, "run_times": {"this_property": ["HSE06 single point with band energies (10 atoms, 3×3×3 k-mesh, bands at 3 k-points): 6 s on 16 vCPUs (Intel Xeon).", "r²SCAN+SOC single point with band energies (10 atoms, 4×4×4 k-mesh, with a search for the band edges over many further k-points): 7 s on 16 vCPUs (Intel Xeon).", "Together these used 3.5 vCPU-minutes.", "Of these, the runs added for a study of the band edges with spin–orbit coupling (methods run: r²SCAN+SOC) used 1.9 vCPU-minutes.", "A calculation may also rest on runs that weren't added for it."]}}